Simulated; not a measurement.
{"formula": "FeRuIr3", "space_group": "C2/m", "property": "relaxed structure and formation energy", "method": {"name": "r²SCAN", "program": "dft", "known_error": "On magnetic metals in our tests, it missed measured formation enthalpies by 0.08 eV per atom and volumes by 2% on average. Its competing phases and elements may have used any of our builds. Put on one zero, their energies agreed within 0.13 meV per atom in nine of ten, but about one magnetic run in fifty ended in another state."}, "notes": ["A learned potential took the relaxation's first steps, and DFT finished it. No distortion of lower symmetry was looked for, except any that an order of spins or orbitals brings, so the crystal may be unstable against one.", "The values with spin–orbit coupling rest on a further run, with no atom moved and the spins started along c. All the others leave it out.", "The hull is built from a list of measured and predicted phases of these elements, in the same method. Most of those were relaxed by a learned potential and then loosely by DFT, which in a few left the potential's cell as it was.", "In our tests the cohesive energies of 22 transition metals missed by 0.4 eV per atom on average, and a compound carries its elements' errors in proportion.", "The states at the Fermi level are averaged over about 0.1 eV.", "A label such as Ir1 counts that element's sites, in the structure's order.", "The formation energy is relative to ferromagnetic bcc Fe, hcp Ru and fcc Ir.", "Our list of phases has no other structure of this formula, so none was compared.", "r²SCAN puts the magnetic metals Cr, Fe and Co too low in energy beside many of their compounds, so one that has been made can seem unstable, most of all where that element is among its competing phases. In our tests, the formation energies of CoSb, Co₂P, Zr₂Co, HfCo₂, FeGe, FeSi and Cr₃Si lay about 0.1 to 0.2 eV per atom above measured ones, but those of Pt's alloys with Cr or Fe (CrPt₃, FePt, FePt₃ and Fe₃Pt) lay about as far below.", "r²SCAN can give a metal moments that are too large, or that the real one lacks, and can choose the wrong order."], "values": {"formation_energy_eV_per_atom": -0.047, "energy_above_hull_meV_per_atom": 60, "cohesive_energy_eV_per_atom": 6.51, "band_gap_eV": 0.0, "states_at_fermi_level_per_eV_per_atom": 0.79, "unenhanced_sommerfeld_coefficient_mJ_per_K2_per_mol_of_atoms": 1.87, "density_g_per_cm3": 17.8, "volume_Å3_per_atom": 13.69, "magnetic_order": "antiferromagnetic", "kind_of_order_is_decided_in_this_method": true, "net_moment_μB_per_formula_unit": 0.0, "formation_energy_with_spin_orbit_eV_per_atom": -0.05, "band_gap_with_spin_orbit_eV": 0.0, "states_at_fermi_level_with_spin_orbit_per_eV_per_atom": 0.82, "dimensions_of_bonding": 3, "is_polar": false, "nearest_neighbours_Å": {"Fe–Ir": 2.61, "Ru–Ir": 2.65}, "neighbours": {"Fe": "7 Ir at 2.61 to 2.67 Å and 5 Fe (2 at 2.63, 1 at 2.69 and 2 at 2.72 Å) [anticuboctahedron]", "Ru": "8 Ir at 2.65 to 2.74 Å and 4 Ru (2 at 2.67 and 2 at 2.72 Å) [anticuboctahedron]", "Ir1": "5 Ru (1 at 2.65, 2 at 2.67 and 2 at 2.69 Å) and 7 Ir at 2.68 to 2.76 Å [anticuboctahedron]", "Ir2": "3 Fe (1 at 2.61 and 2 at 2.67 Å), 7 Ir at 2.66 to 2.72 Å and 2 Ru at 2.73 Å [anticuboctahedron]", "Ir3": "4 Fe (2 at 2.63 and 2 at 2.65 Å), 7 Ir at 2.66 to 2.76 Å and 1 Ru at 2.74 Å [anticuboctahedron]"}, "lowest_mixture_of_other_formulas": [{"formula": "FeIr", "space_group": "Pm-3m", "share_of_atoms": 0.4, "formation_energy_eV_per_atom": -0.2, "structure_is_by_analogy": true}, {"formula": "RuIr5", "space_group": "Cmmm", "share_of_atoms": 0.3, "formation_energy_eV_per_atom": -0.038, "structure_is_from": "Alexandria"}, {"formula": "RuIr", "space_group": "Pmma", "share_of_atoms": 0.3, "formation_energy_eV_per_atom": -0.052, "structure_is_from": "our own calculations"}], "energy_above_that_mixture_meV_per_atom": 60}, "structure": {"cell": {"a": 9.799, "b": 2.716, "c": 10.299, "beta": 93.23}, "sites": [["Fe", "4i", 0.1355, 0, 0.4848], ["Ru", "4i", 0.3333, 0, 0.0829], ["Ir", "4i", 0.0675, 0, 0.1167], ["Ir", "4i", 0.2654, 0, 0.7128], ["Ir", "4i", 0.4667, 0, 0.3245]], "relaxed_in": "r²SCAN", "before_relaxation": {"source": "a calculated one from the Alexandria database", "space_group": "C2/m", "cell": {"a": 9.851, "b": 2.734, "c": 10.358, "beta": 93.41}, "sites": [["Fe", "4i", 0.1334, 0, 0.4857], ["Ru", "4i", 0.3332, 0, 0.0837], ["Ir", "4i", 0.0676, 0, 0.1172], ["Ir", "4i", 0.2655, 0, 0.7101], ["Ir", "4i", 0.4674, 0, 0.3248]]}}, "notes_on_the_results": {"notes": ["Against the structure on which the magnetic orders were first compared, the lowest one's relaxation shifts atoms by up to 0.07 Å."]}, "run_times": {"relaxation_and_ground_state": ["The learned potential PET-OMat, first guess at the structure, which DFT may not use (10 atoms): 10 s on 4 vCPUs (Intel Xeon).", "r²SCAN single point, 2 runs (10 atoms): 14 s (80 k-points, spin-polarised) and 17 s (324 k-points, light settings) on 4 vCPUs (AMD EPYC).", "r²SCAN single point, 17 runs (spin-polarised): from 7 s (10 atoms, 320 k-points, light settings) to 91 s (40 atoms, 147 k-points, light settings) on 16 vCPUs, summing to 9.1 min.", "r²SCAN relaxation, 6 runs (spin-polarised): from 27 s (20 atoms, 150 k-points, 6 steps) to 1.7 min (20 atoms, 144 k-points, 6 steps) on 16 vCPUs, summing to 4.8 min.", "r²SCAN single point with band energies (20 atoms, 336 k-points, bands at 240 k-points, spin-polarised): 97 s on 16 vCPUs (AMD EPYC).", "r²SCAN single point with density of states (20 atoms, 72 k-points, 576-point k-mesh for the density of states, spin-polarised): 43 s on 16 vCPUs (AMD EPYC).", "r²SCAN+SOC single point with density of states (20 atoms, 72 k-points, 576-point k-mesh for the density of states): 2.0 min on 16 vCPUs (AMD EPYC).", "Together these used 4.9 vCPU-hours."]}}